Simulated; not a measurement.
{"formula": "Nb2Co2Ga", "space_group": "P4/mbm", "property": "a calculation that gave no result", "of": {"calculation": "the spins' linear response", "settings": {"transition": "Néel", "functional": "r2SCAN"}}, "method": {"name": "the spins' linear response, for the crystal as relaxed in r²SCAN", "program": "dft"}, "notes": ["The remaining notes are on the crystal's structure and ground state.", "r²SCAN puts the magnetic metals Cr, Fe and Co too low in energy beside many of their compounds, so one that has been made can seem unstable, most of all where that element is among its competing phases.", "r²SCAN can give a metal moments that are too large, or that the real one lacks, and can choose the wrong order."], "structure": {"cell": {"a": 6.825, "c": 3.094}, "sites": [["Nb", "4g", 0.1718, 0.6718, 0], ["Co", "4h", 0.3709, 0.8709, 0.5], ["Ga", "2b", 0, 0, 0.5]], "relaxed_in": "r²SCAN", "starting_structure": "a calculated one from the Alexandria database"}, "ground_state": {"method": "r²SCAN", "program": "dft", "energy_above_hull_meV_per_atom": 126, "magnetic_order": "antiferromagnetic"}, "notes_on_the_results": {"notes": ["The calculation in r²SCAN gave no ordering temperature. The response couldn't be completed, as happens where a moment dies on the finer mesh or the state is unstable, so there are no values."]}, "run_times": {"this_calculation": ["r²SCAN single point (10 atoms, 108 k-points, spin-polarised, light settings): 13 s on 4 vCPUs (Intel Xeon).", "r²SCAN single point with exchange couplings, stopped by an error (10 atoms, 768 k-points, spin-polarised): 3.2 min on 16 vCPUs (Intel Xeon).", "Together these used 52 vCPU-minutes."]}}